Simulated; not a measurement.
{"formula": "AgAlTeSe", "space_group": "I2_12_12_1", "property": "point defect", "of": {"defect": "Si on Al's site"}, "method": {"name": "HSE06 supercell at one k-point, with the atoms held where r²SCAN+rVV10 left them after a search in PBEsol, and corrected for its size", "program": "VASP 6.6.1, with our DFT code for the band gap and the permittivities, and pydefect 0.10.1 for the correction"}, "notes": ["Charges from +1 to −1 were calculated, in a supercell of 48 atoms whose images lie 11.4 Å apart. There, at one mean-value k-point, away from Γ, VASP relaxed twelve defect structures with PBEsol, and then, with r²SCAN+rVV10, the best at each charge that the defect held. A relaxation stops, often at its first step in the second functional, once it is predicted to gain under 4 meV more in the first or 8 meV in the second, and that gain is counted. One that runs out of steps may have up to 50 meV left. The size correction (after Kumagai and Oba) uses a static permittivity of 8.8 to 9.2 by axis.", "Only the nearest neighbours are listed, so longer bonds may be left out.", "The remaining notes are on the crystal's structure and ground state.", "r²SCAN+rVV10 puts Cu's and Ag's filled d levels too high, so such a compound's gap is typically 0.6 to 1.1 eV too narrow, and can close.", "With spin–orbit coupling a gap in r²SCAN+rVV10 is usually too narrow, so it needn't be nearer the real one than the gap without."], "values": {"host_band_gap_eV": 2.07, "stable_charges": [1, -1], "transition_levels": [{"charges": "+1/-1", "above_valence_band_eV": 1.8, "below_conduction_band_eV": 0.27}]}, "structure": {"cell": {"a": 6.078, "b": 6.281, "c": 11.382}, "sites": [["Ag", "4c", 0, 0.25, 0.1107], ["Al", "4c", 0, 0.25, 0.6164], ["Te", "4a", 0.7328, 0, 0.25], ["Se", "4b", 0.25, 0.9593, 0]], "relaxed_in": "r²SCAN+rVV10", "starting_structure": "a calculated one, made by putting other elements into a structure from the Materials Project or the Crystallography Open Database and relaxing it with the learned potential PET-OMat"}, "ground_state": {"method": "r²SCAN+rVV10", "program": "our DFT code", "energy_above_hull_meV_per_atom": 27, "magnetic_order": "none"}, "notes_on_the_results": {"notes": ["VASP then ran HSE06 on three of the defect's structures and on the perfect cell, with the atoms held. Those are the states that were stable in r²SCAN or might become so, and the hybrid hasn't tested any other charge. The valence-band top is the perfect cell's highest level, moved by r²SCAN's step from its k-point to the true top, and the gap of 2.1 eV is HSE06's by our DFT code. These values leave out spin–orbit coupling, which narrows the ground state's gap by 0.14 eV.", "As the Fermi level rises through the gap, the defect's charge goes from +1 to −1. (+1/−1) lies 1.80 eV above the valence-band top and 0.27 eV below the conduction-band bottom. It takes more than one electron at once (negative U), and there the charge 0 lies 0.10 eV higher.", "Counting from the valence-band top, the study from r²SCAN+rVV10's energies, in the same gap, has (+1/−1) at 1.71 eV.", "At a charge of +1, it has 2 Se at 2.32 Å and 2 Te at 2.53 Å, where Al had 2 Se at 2.41 Å and 2 Te at 2.60 Å. At a charge of −1, it has 1 Se at 2.47 Å, 2 Te at 2.69 Å and 1 Ag at 2.85 Å, where Al had 2 Se at 2.41 Å and 2 Te at 2.60 Å (of which 1 Se is now 4.07 Å away), and lies 1.9 Å off the site."], "on_the_method": {"known_error": "Twenty donors' levels were 0.13 eV from measured ones on average, but the eight deeper than 0.1 eV were 0.3 off and the worst 1.2."}}, "run_times": {"this_property": ["Our DFT code, r²SCAN single point, 2 runs (8 atoms): 12 s (48 k-points) and 19 s (180 k-points) on 4 vCPUs (AMD EPYC).", "Our DFT code, r²SCAN single point with band energies, 2 runs (8 atoms, 48 k-points): 9 s (bands at 4 k-points) and 21 s (bands at 76 k-points) on 4 vCPUs (AMD EPYC).", "Our DFT code, HSE06 single point with band energies (8 atoms, 48 k-points, bands at 2 k-points): 57 s on 16 vCPUs (AMD EPYC).", "Our DFT code, r²SCAN single point with band energies (8 atoms, 5×5×5 k-mesh, bands at 4 k-points): 12 s on 4 vCPUs (AMD EPYC).", "Our DFT code, r²SCAN DFPT Γ-point phonons, permittivity and Born charges with their ground state (8 atoms, 72 k-points, 6×6×6 k-mesh for the density and further k-points of its own for the field's response): 56 s on 16 vCPUs (AMD EPYC).", "pydefect, finite-size charge corrections, 16 runs: 2 to 3 s each on 4 vCPUs (Intel Xeon), summing to 38 s.", "Its runs, timed or not, include those on the perfect crystal, and the semilocal search for the defect's structures."]}}